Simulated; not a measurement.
{"formula": "Pt5HgP", "space_group": "P4/mmm", "property": "optical response and colour of a metal", "method": {"name": "r²SCAN", "program": "dft", "known_error": "In our tests on 21 metals, its reflectance near 633 nm missed the measured one by 4 percentage points in the median, but by 19 to 28 in copper, TiN and AuAl₂, and in an earlier test by 38 in VN."}, "notes": ["The spectrum is that of independent particles, without local fields or spin–orbit coupling. The free electrons' damping isn't calculated, but taken as 0.1 eV. The transitions between bands are smeared by 0.1 eV, and their lifetimes, which would smooth peaks and dips, are left out.", "A reflectance is a flat surface's at normal incidence, and the colour is that of its mirror reflection in daylight. They and ε are means over polarisations. The film is free-standing and has that mean ε, and the sunlight is AM1.5G. The sphere is far smaller than the wavelength, and a value for a range is a mean over photon energy.", "The lowest plasmon is taken as the first energy at which ε₁ rises through zero with an ε₂ under 2, or under 5 if that zero is sharp."], "structure": {"cell": {"a": 3.934, "c": 7.196}, "sites": [["Pt", "1a", 0, 0, 0], ["Pt", "4i", 0, 0.5, 0.3028], ["Hg", "1c", 0.5, 0.5, 0], ["P", "1b", 0, 0, 0.5]], "relaxed_in": "r²SCAN", "starting_structure": "a calculated one from the Materials Project"}, "values": {"unscreened_plasma_energy_of_free_electrons_eV": 4.43, "least_unscreened_plasma_energy_over_polarisations_eV": 4.02, "polarisation_of_plasmon_and_onset": "across c", "lowest_plasmon_eV": null, "interband_onset_eV": null, "reflectance_percent": {"450 nm": 57, "550 nm": 64, "633 nm": 62, "650 nm": 61}, "permittivity_at_633_nm": {"ε1": -3.4, "ε2": 30}, "interband_ε2": {"0.5 eV": 61, "0.75 eV": 60, "1 eV": 55, "1.25 eV": 30, "1.5 eV": 28, "2 eV": 30, "3 eV": 12, "5 eV": 6.5}, "plasmonic_quality_−ε1/ε2_at_633_nm": 0.11, "colour_CIELAB": {"L*": 83, "a*": -3, "b*": 5, "C*": 6}, "sunlight_absorbed_by_an_opaque_piece_percent": 37, "daylight_through_a_10_nm_film_percent": 17, "width_of_hyperbolic_range_eV": 0.0, "absorption_of_a_small_sphere_in_water_um2_per_um3": {"400 to 700 nm": 15, "700 to 1350 nm": 4.3}, "mean_interband_ε2_from_800_to_2500_nm": 46}, "ground_state": {"method": "r²SCAN", "program": "dft", "energy_above_hull_meV_per_atom": 0, "magnetic_order": "none"}, "notes_on_the_results": {"notes": ["The free electrons' plasma energy is 4.43 eV (4.6 across c and 4.0 along c). The plasmon is given for light polarised across c, where the crystal conducts best. That polarisation's ε₁ first rises through zero at 0.74 eV, but with an ε₂ of 63 that is too damped to count as a plasmon. That polarisation has no plasmon up to 24 eV.", "Up to 8 eV, the mean ε₂ of the transitions between bands has a local peak of 68 at 0.8 eV. For light polarised across c, the ε₂ of the transitions between bands is already over 1 at 0.3 eV, the lowest energy that is looked at, so no onset is given.", "At 633 nm, depending on the polarisation, it reflects 64% across c and 59% along c, a contrast of 5 points.", "The absorption of a small sphere of it in water has no strong, clear peak between 0.5 and 5 eV, but rises to 60 μm² per μm³ by 5 eV. The sphere's plasmon needs ε₁ near −3.5 and a small ε₂.", "From 6.31 eV to 6.80 eV, ε₁ is negative for one polarisation and positive for another, and that is the widest of several such stretches. But to count as hyperbolic it has to be larger in size than ε₂ in both, and no such range is 0.05 eV wide. Within that stretch it comes nearest at 6.44 eV, where ε is −0.38 + 6.7i across c and 1.5 + 5.7i along c."]}, "run_times": {"this_property": ["r²SCAN single point with independent-particle optics (7 atoms, 512 k-points, 59 empty bands): 9.6 min on 4 vCPUs (AMD EPYC)."]}}